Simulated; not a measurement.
{"formula": "Ti3Zn", "space_group": "Pm-3m", "property": "plasma frequency and Fermi velocity", "method": {"name": "r²SCAN", "program": "The DFT code and BoltzTraP2 26.3.1", "known_error": "In our tests on 28 metals, its plasma frequencies missed the measured ones by 13% in the median and were mostly too high, most of all in the magnets Fe and FeSn, at 1.7 and 2.6 times the measured."}, "notes": ["BoltzTraP2 interpolated the bands from 369 irreducible k-points. The sums over the Fermi surface are at 300 K, without spin–orbit coupling, averaged over magnetic domains. The plasma frequency is Drude's, unscreened. All electrons are taken to have one mean free path λ, which isn't calculated. Correlations that make electrons heavier are left out.", "These are the figures of the magnetic order that is given, and can change much with that order.", "The remaining notes are on the crystal's structure and ground state.", "r²SCAN can give a metal moments that are too large, or that the real one lacks, and can choose the wrong order."], "caution": "The crystal's structure or ground state is in some doubt; see the notes after the results.", "values": {"plasma_frequency_eV": 2.49, "rms_fermi_velocity_1e5_m_per_s": 2.02, "resistivity_times_mean_free_path_1e-16_ohm_m2": 18.2}, "structure": {"cell": {"a": 4.011}, "sites": [["Ti", "3c", 0, 0.5, 0.5], ["Zn", "1a", 0, 0, 0]], "relaxed_in": "r²SCAN", "starting_structure": "a calculated one from the Materials Project"}, "ground_state": {"method": "r²SCAN", "program": "dft", "energy_above_hull_meV_per_atom": 22, "magnetic_order": "antiferromagnetic"}, "notes_on_the_results": {"notes": ["On their own k-mesh, these sums have 0.94 states per eV and atom at the Fermi level.", "The remaining notes are on the crystal's structure and ground state.", "Another structure of this formula, one built by analogy with a form of Ti₃Hg, in space group Pm-3n, lies 12 meV per atom below the crystal.", "In its magnetic order, a distortion strains the crystal by up to 0.4%, which is averaged out in the structure that is given."]}, "run_times": {"this_property": ["r²SCAN single point with band energies, 5 runs (8 atoms, 1,728 k-points, spin-polarised): from 25 s (bands at 65 k-points) to 59 s (bands at 320 k-points) on 16 vCPUs (Intel Xeon), summing to 3.2 min.", "BoltzTraP2, band interpolation and Boltzmann transport, 3 runs (8 atoms, 14 bands): from 5 s (65 irreducible k-points) to 6 s (369 irreducible k-points) on 4 vCPUs (Intel Xeon), summing to 16 s.", "Together these used 52 vCPU-minutes."]}}